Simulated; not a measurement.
{"material": "amorphous SiO₂/largely crystalline HfO₂ with an oxide layer of 75% Dy and 25% Sm", "family": "dipole layers between amorphous silica and largely crystalline hafnia", "design": {"dopant": "Dy", "codopant": "Sm", "share": 25}, "added_cations_1e14_per_cm2": {"Dy": 5.44, "Sm": 1.81}, "method": "Learned potentials made this structure. NEP89 quenched the two films, and PET-MAD relaxed them, and then, with every mass set to 25 u, melted the middle of the stack at 5000 K, held it at 3200 K for 4.5 ps, cooled it to 1400 K in 9 ps and then to 100 K, and relaxed it. r²SCAN in our DFT code at 500 eV (PAW, Γ point, dipole correction) then relaxed it for up to 12 steps, towards 0.12 eV/Å. Atoms tagged 0 stayed where the potentials put them, and those tagged 2 moved as one body. The undoped stacks' and crystalline oxides' values were calculated beforehand in our DFT code, with the same PAW files. A threshold shift is the vacuum step of a blank, which is the same stack with a layer of HfO₂, less this stack's. The learned potential is poor for open 4f shells, so it melted Y in place of Dy, and only the DFT relaxation tells the two apart. There Dy is trivalent, with its 4f electrons held in the core, so their levels are left out of the gap. The learned potential is poor for open 4f shells, so it melted Y in place of Sm, and only the DFT relaxation tells the two apart. There Sm is trivalent, with its 4f electrons held in the core, so their levels are left out of the gap.", "check_against_measurements": "This method missed its check: for six elements, differences between mean shifts were 0.32 V off, where 0.25 was allowed and predicting no change gives 0.44. That supports a large change's direction, and not its size. The other quantities are unchecked. Measured with Dy alone, in other stacks: about −0.25 V from a 1 nm cap, of which an unknown share reached the interface (Van Elshocht et al., Journal of Vacuum Science and Technology B 27, 209, 2009). No measured shift was compared for Sm.", "limits": "There is no silicon channel, gate metal or fixed charge, and the layer was put at the interface by hand. The potentials have no explicit long-range electrostatics. PET-MAD's energies favour large dipoles more than r²SCAN's do, so it probably exaggerates differences between layers. The slab's free faces can set its gap. The melt's height is fixed by an assumed volume for each oxide, which the added thickness mostly repeats.", "note": "This is one small glass. Its step scatters from glass to glass by 0.6 to 1.2 V, depending on the layer, so only the mean of many is a prediction. A state's shares are as our DFT code divides it among the atoms, and another division would give other shares.", "caution": "Some of these results are doubtful; see the notes after them.", "zero_of_the_shifts": "The blank only adds HfO₂ to HfO₂, which should shift nothing, yet its vacuum step lies 0.26 ± 0.05 V from that of the stack with no layer, for an unknown cause. So the zero of these shifts is unsure by about that much, and those from the blank were mostly more negative than the measured ones.", "threshold_shift_of_all_cells_V": {"mean": -0.396, "standard_error": 0.062, "cells": 128, "mean_from_the_stack_with_no_layer": -0.131}, "r2SCAN": {"vacuum_step_hafnia_less_silica_eV": 0.533, "slab_gap_eV": 3.692, "highest_filled_state_shares": {"O": 0.96, "Si": 0.0, "Hf": 0.04, "Dy": 0.0, "Sm": 0.0}, "lowest_empty_state_shares": {"O": 0.68, "Si": 0.28, "Hf": 0.01, "Dy": 0.01, "Sm": 0.02}, "threshold_shift_V": -2.159, "largest_force_left_eV_per_angstrom": 0.116, "dopants": {"Dy": {"effective_coordination_number": 5.33, "oxygen_bond_angstrom": 2.25, "share_of_its_oxygens_on_Si": 0.19, "share_of_its_oxygens_on_Hf": 0.89}, "Sm": {"effective_coordination_number": 4.45, "oxygen_bond_angstrom": 2.307, "share_of_its_oxygens_on_Si": 0.89, "share_of_its_oxygens_on_Hf": 0.22}}, "Si_O_Si_bridges": 43, "oxygens_on_one_Si": 10, "O_O_bonds": 0}, "structure_from_the_learned_potentials": {"cell_angstrom": [10.5, 10.5, 29.0], "elements": "O O O Si O Si Si Si O O O O O O Si O Si Si O O O O O O Si O Si O O Si Si Si O Si O O O Si Si O O O O O O O O Si O O O Si O Si O O O O O O Si O Si O Si O Si O Si O Si O O O O O O O Hf O O O O O O Hf Hf Hf O Hf O Hf O O Hf O O O O O O O O O O Hf O O Hf O O O O Hf O Hf Hf O O O O Hf O Hf O O Hf O O O Hf Hf O O Hf Hf Hf Hf O Hf Hf O O Hf O Dy Sm Dy O O Dy Dy O O Dy O Sm O O Dy O O O O", "tags": "10100011111111100111100011000101010111110011101110101110000000100111000011211211212212221111122212121121122211221111222221211221111121222221222111111111111111111111", "positions_angstrom": [[5.192, 7.585, 11.453], [4.009, 0.845, 5.637], [0.684, 10.395, 11.356], [4.506, 9.771, 5.752], [3.148, 3.468, 6.104], [2.521, 4.906, 6.7], [3.182, 4.899, 9.638], [9.33, 2.934, 9.165], [5.304, 9.845, 12.756], [10.445, 1.224, 16.429], [6.219, 6.236, 14.134], [8.623, 6.221, 11.192], [1.99, 5.735, 10.375], [7.44, 8.648, 11.889], [4.391, 10.053, 14.179], [4.399, 2.02, 7.997], [7.486, 9.611, 5.943], [3.841, 1.944, 9.563], [3.545, 0.879, 13.853], [2.574, 0.935, 9.931], [9.933, 8.235, 12.258], [7.993, 0.663, 5.802], [10.472, 0.589, 6.186], [8.596, 8.468, 5.529], [5.936, 9.072, 11.49], [4.584, 5.47, 10.254], [9.773, 7.464, 6.085], [3.448, 8.718, 5.04], [9.188, 4.302, 8.214], [0.784, 9.135, 12.42], [3.411, 1.947, 6.699], [8.859, 4.658, 11.661], [0.634, 7.739, 5.195], [1.187, 1.312, 10.716], [2.069, 1.305, 7.357], [2.016, 8.019, 12.026], [2.972, 6.06, 15.225], [8.712, 7.859, 11.287], [1.176, 3.682, 12.857], [8.571, 3.541, 10.488], [2.666, 6.396, 5.992], [0.243, 10.16, 8.582], [8.834, 8.56, 9.809], [3.022, 3.351, 9.904], [10.378, 4.433, 12.217], [9.349, 5.873, 6.012], [5.823, 9.598, 9.899], [2.023, 7.36, 10.526], [0.744, 7.931, 9.851], [8.902, 1.745, 8.08], [4.909, 1.84, 10.724], [9.834, 4.478, 6.725], [3.341, 7.785, 9.7], [6.587, 4.672, 13.883], [0.171, 2.224, 9.807], [1.863, 9.152, 6.881], [10.144, 7.732, 7.661], [6.03, 9.548, 5.17], [9.42, 3.087, 5.92], [0.948, 4.583, 6.874], [9.185, 1.55, 6.48], [3.348, 5.159, 8.058], [4.765, 7.054, 9.972], [7.209, 9.273, 7.506], [2.166, 7.961, 5.766], [1.546, 2.293, 11.989], [10.186, 8.677, 8.945], [7.062, 4.168, 15.37], [1.078, 0.036, 7.242], [4.611, 9.432, 7.349], [5.838, 8.989, 8.304], [5.655, 7.423, 8.692], [10.01, 4.053, 16.539], [5.856, 7.912, 20.223], [1.692, 4.406, 23.907], [2.943, 2.777, 17.207], [8.359, 7.956, 19.776], [4.131, 0.897, 23.957], [7.196, 9.774, 19.854], [8.424, 2.552, 18.164], [1.727, 2.659, 21.95], [8.042, 0.46, 15.419], [1.691, 0.906, 23.904], [6.944, 7.9, 23.908], [5.897, 0.91, 20.368], [5.568, 4.4, 22.434], [0.32, 4.403, 22.432], [8.237, 6.149, 23.532], [0.57, 4.502, 20.316], [6.965, 2.612, 19.776], [3.276, 9.196, 17.548], [2.005, 6.201, 19.808], [0.584, 6.099, 18.368], [4.134, 4.399, 23.958], [5.568, 0.898, 22.435], [9.381, 0.902, 23.96], [2.596, 4.454, 12.765], [1.729, 9.651, 21.95], [0.445, 9.697, 18.416], [9.384, 4.401, 23.957], [5.845, 9.828, 18.278], [0.556, 7.868, 20.216], [9.7, 2.654, 22.142], [3.115, 0.706, 19.408], [5.69, 7.947, 16.571], [8.235, 9.649, 23.533], [9.705, 9.654, 22.144], [4.452, 2.649, 22.144], [6.932, 9.612, 16.467], [3.141, 4.554, 19.729], [6.978, 6.151, 21.948], [9.703, 6.151, 22.138], [8.424, 9.934, 17.996], [7.233, 6.121, 19.817], [0.508, 2.682, 18.436], [9.819, 4.43, 18.634], [8.234, 2.651, 23.534], [4.453, 9.648, 22.142], [6.98, 9.645, 21.951], [6.943, 4.403, 23.904], [1.693, 7.9, 23.901], [4.71, 7.935, 18.472], [1.729, 6.148, 21.945], [2.588, 7.727, 16.197], [0.641, 8.015, 16.48], [4.454, 6.149, 22.141], [0.317, 0.904, 22.434], [3.63, 8.63, 14.526], [8.395, 0.922, 20.119], [5.826, 4.36, 20.24], [1.948, 9.641, 19.806], [9.824, 0.934, 18.711], [9.385, 7.899, 23.954], [8.576, 6.111, 18.054], [0.32, 7.9, 22.429], [5.572, 7.898, 22.434], [2.984, 6.148, 23.53], [2.983, 2.65, 23.533], [4.133, 7.898, 23.958], [9.946, 7.817, 18.439], [2.985, 9.647, 23.532], [6.977, 2.649, 21.952], [6.94, 0.9, 23.904], [1.086, 2.854, 16.33], [3.144, 7.977, 19.963], [4.49, 4.419, 18.14], [3.986, 6.203, 13.476], [10.002, 9.696, 15.544], [7.826, 4.352, 12.869], [5.94, 6.096, 18.24], [7.159, 6.407, 16.259], [4.253, 0.863, 17.565], [3.282, 6.532, 17.852], [5.272, 10.486, 15.527], [8.38, 2.521, 16.024], [5.201, 4.06, 13.348], [3.925, 2.503, 12.536], [8.308, 8.217, 15.943], [0.848, 9.632, 13.912], [2.118, 2.631, 19.855], [8.314, 4.381, 19.976], [0.613, 0.838, 20.334], [5.661, 2.534, 18.145], [0.946, 3.149, 14.358]]}, "structure_after_r2SCAN": {"cell_angstrom": [10.5, 10.5, 29.0], "elements": "O O O Si O Si Si Si O O O O O O Si O Si Si O O O O O O Si O Si O O Si Si Si O Si O O O Si Si O O O O O O O O Si O O O Si O Si O O O O O O Si O Si O Si O Si O Si O Si O O O O O O O Hf O O O O O O Hf Hf Hf O Hf O Hf O O Hf O O O O O O O O O O Hf O O Hf O O O O Hf O Hf Hf O O O O Hf O Hf O O Hf O O O Hf Hf O O Hf Hf Hf Hf O Hf Hf O O Hf O Dy Sm Dy O O Dy Dy O O Dy O Sm O O Dy O O O O", "tags": "10100011111111100111100011000101010111110011101110101110000000100111000011211211212212221111122212121121122211221111222221211221111121222221222111111111111111111111", "positions_angstrom": [[5.188, 7.689, 11.42], [4.009, 0.845, 5.637], [0.692, 10.387, 11.211], [4.506, 9.771, 5.752], [3.148, 3.468, 6.104], [2.521, 4.906, 6.7], [3.222, 4.896, 9.644], [9.357, 2.933, 9.158], [5.356, 10.054, 12.606], [11.078, 1.593, 16.294], [6.486, 6.363, 14.022], [8.668, 6.247, 11.192], [2.023, 5.715, 10.37], [7.459, 8.666, 11.878], [4.646, 10.159, 14.155], [4.399, 2.02, 7.997], [7.486, 9.611, 5.943], [3.902, 1.947, 9.566], [3.667, 0.935, 14.04], [2.64, 0.937, 9.904], [9.992, 8.288, 12.244], [7.993, 0.663, 5.802], [10.472, 0.589, 6.186], [8.596, 8.468, 5.529], [5.987, 9.152, 11.437], [4.608, 5.501, 10.277], [9.773, 7.464, 6.085], [3.448, 8.718, 5.04], [9.188, 4.302, 8.214], [0.863, 9.174, 12.322], [3.411, 1.947, 6.699], [8.958, 4.68, 11.621], [0.634, 7.739, 5.195], [1.239, 1.318, 10.664], [2.069, 1.305, 7.357], [2.064, 8.027, 11.955], [3.084, 6.178, 15.19], [8.753, 7.886, 11.306], [1.242, 3.683, 12.764], [8.608, 3.54, 10.481], [2.666, 6.396, 5.992], [0.243, 10.16, 8.582], [8.85, 8.575, 9.817], [3.09, 3.352, 9.909], [10.519, 4.487, 12.035], [9.349, 5.873, 6.012], [5.867, 9.645, 9.847], [2.034, 7.338, 10.486], [0.746, 7.879, 9.807], [8.902, 1.745, 8.08], [5.026, 1.852, 10.662], [9.834, 4.478, 6.725], [3.339, 7.766, 9.639], [6.834, 4.784, 13.945], [0.229, 2.244, 9.749], [1.863, 9.152, 6.881], [10.144, 7.732, 7.661], [6.03, 9.548, 5.17], [9.42, 3.087, 5.92], [0.948, 4.583, 6.874], [9.185, 1.55, 6.48], [3.348, 5.159, 8.058], [4.768, 7.084, 9.973], [7.209, 9.273, 7.506], [2.166, 7.961, 5.766], [1.606, 2.27, 11.945], [10.191, 8.677, 8.947], [7.472, 4.46, 15.411], [1.078, 0.036, 7.242], [4.611, 9.432, 7.349], [5.838, 8.989, 8.304], [5.655, 7.423, 8.692], [10.725, 4.534, 16.343], [6.512, 8.305, 19.946], [2.38, 4.794, 23.647], [3.615, 3.14, 16.894], [9.017, 8.33, 19.653], [4.819, 1.285, 23.697], [7.833, 10.126, 19.594], [9.11, 2.95, 17.866], [2.415, 3.048, 21.69], [8.586, 0.926, 15.258], [2.379, 1.294, 23.644], [7.632, 8.289, 23.648], [6.579, 1.274, 20.11], [6.257, 4.789, 22.174], [1.008, 4.791, 22.172], [8.925, 6.538, 23.272], [1.266, 4.885, 20.052], [7.651, 2.966, 19.495], [3.828, 9.488, 17.326], [2.705, 6.557, 19.59], [1.297, 6.531, 18.134], [4.822, 4.787, 23.698], [6.256, 1.287, 22.175], [10.07, 1.29, 23.7], [2.702, 4.399, 12.78], [2.417, 10.039, 21.69], [1.126, 10.093, 18.189], [10.072, 4.789, 23.697], [6.483, 10.2, 17.996], [1.248, 8.272, 20.0], [10.388, 3.042, 21.882], [3.79, 1.079, 19.137], [6.3, 8.282, 16.322], [8.923, 10.037, 23.273], [10.393, 10.042, 21.884], [5.14, 3.037, 21.884], [7.491, 9.972, 16.158], [3.84, 4.917, 19.495], [7.667, 6.54, 21.688], [10.391, 6.54, 21.878], [9.136, 10.113, 17.688], [7.898, 6.5, 19.57], [1.216, 3.102, 18.168], [10.51, 4.874, 18.394], [8.922, 3.039, 23.274], [5.142, 10.036, 21.882], [7.668, 10.034, 21.691], [7.631, 4.791, 23.644], [2.381, 8.288, 23.641], [5.352, 8.303, 18.21], [2.418, 6.536, 21.685], [2.958, 7.901, 16.168], [1.05, 8.36, 16.332], [5.142, 6.537, 21.881], [1.006, 1.293, 22.174], [3.987, 8.695, 14.476], [9.052, 1.262, 19.785], [6.512, 4.731, 19.951], [2.634, 10.012, 19.558], [10.518, 1.329, 18.442], [10.073, 8.288, 23.694], [9.243, 6.57, 17.819], [1.009, 8.288, 22.169], [6.26, 8.287, 22.174], [3.673, 6.536, 23.27], [3.672, 3.039, 23.273], [4.822, 8.286, 23.698], [10.57, 8.247, 18.305], [3.673, 10.036, 23.272], [7.665, 3.038, 21.692], [7.629, 1.288, 23.644], [1.715, 3.238, 16.153], [3.82, 8.341, 19.732], [5.222, 4.764, 17.926], [4.177, 6.269, 13.425], [10.501, 10.085, 15.465], [8.023, 4.338, 12.893], [6.616, 6.477, 17.984], [7.776, 6.785, 16.016], [4.868, 1.232, 17.294], [3.962, 6.837, 17.654], [5.757, 10.691, 15.243], [9.134, 2.968, 15.679], [5.43, 4.095, 13.53], [4.137, 2.508, 12.599], [8.768, 8.63, 15.42], [1.144, 9.782, 13.728], [2.82, 3.005, 19.618], [8.996, 4.776, 19.704], [1.293, 1.26, 20.062], [6.29, 2.837, 17.936], [0.818, 3.216, 14.235]]}, "notes_on_the_results": {"known_limit": "Where our DFT code holds a lanthanide's 4f shell in the core, it uses pslibrary's PAW files with an added f projector. That projector was set by agreement with VASP, so a repeat in VASP isn't wholly independent. "}, "run_times": ["melt and quench of 2 cells with the learned potential PET-MAD, 64 runs (164 atoms): 2,102 to 5,793 s each on 4 vCPUs (AMD EPYC, Intel Xeon).", "r²SCAN relaxation in our DFT code, 128 runs (164 atoms): 162 to 1,256 s each on 16 vCPUs (AMD EPYC, Intel Xeon).", "HSE06 single point in our DFT code, 4 runs (164 atoms): 432 to 1,277 s each on 16 vCPUs (AMD EPYC, Intel Xeon)."]}